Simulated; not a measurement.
{"formula": "FrCuMnF6", "space_group": "P-1", "property": "refractive index and optical absorption", "method": {"name": "r²SCAN+U by independent particles, moved to HSE06's gap, without excitons, local fields, phonons or spin–orbit coupling", "program": "dft", "known_error": "We have no test on magnets, and in our tests on 54 other crystals with direct gaps over 1.2 eV, it missed the refractive index measured below the gap by 3% on average."}, "notes": ["The onsets share the error of HSE06's gap. In our tests on 44 magnetic insulators of 3d metals, HSE06 missed the measured gap, mostly an edge of absorption, by 0.7 eV on average, and was usually too wide.", "Coordinates of k are in the reciprocal axes of the conventional cell.", "The remaining notes are on the crystal's structure and ground state.", "Nearly all the compounds of Fr from which the hull is built are copies of like elements' compounds, so a missing competing phase is likelier than usual.", "r²SCAN+U can choose the wrong magnetic order, or give one to a crystal that really has none.", "With a U, an order of the d orbitals can distort a crystal far more than it really does."], "caution": "Some of these results are doubtful; see the notes after them.", "structure": {"cell": {"a": 7.152, "b": 7.255, "c": 7.457, "alpha": 62.13, "beta": 62.31, "gamma": 61.79}, "sites": [["Fr", "2i", 0.3804, 0.3733, 0.3616], ["Cu", "1a", 0, 0, 0], ["Cu", "1d", 0.5, 0, 0], ["Mn", "1b", 0, 0, 0.5], ["Mn", "1c", 0, 0.5, 0], ["F", "2i", 0.0441, 0.0935, 0.6668], ["F", "2i", 0.067, 0.6627, 0.7095], ["F", "2i", 0.0792, 0.6768, 0.0533], ["F", "2i", 0.3013, 0.9315, 0.3527], ["F", "2i", 0.3041, 0.9508, 0.9252], ["F", "2i", 0.3343, 0.3025, 0.9449]], "relaxed_in": "r²SCAN+U (U = 1.7 eV on Mn)", "starting_structure": "a guess, made by putting other elements into another crystal's structure, with its cell estimated from like compounds, by learned potentials and a fit to DFT's volumes"}, "values": {"refractive_index_at_long_wavelengths": 1.6, "electronic_permittivity": 2.57, "refractive_index_at_589_nm": 1.64, "refractive_index_at_589_nm_by_polarisation": {"at 56° from b": 1.62, "at 24° from c": 1.63, "at 21° from a": 1.66}, "birefringence_at_long_wavelengths": 0.034, "birefringence_at_589_nm": 0.037, "abbe_number": 23, "onset_of_direct_absorption_at_1_per_μm_eV": 3.57, "onset_above_band_gap_eV": 0.08, "onset_of_direct_absorption_at_10_per_μm_eV": 4.09, "direct_absorption_at_589_nm_per_μm": 0, "efficiency_of_an_ideal_solar_cell_0.5_μm_thick_by_direct_absorption_percent": 0.9}, "ground_state": {"method": "r²SCAN+U", "program": "dft", "energy_above_hull_meV_per_atom": 0, "magnetic_order": "ferrimagnetic", "kind_of_order_is_decided_in_this_method": false}, "notes_on_the_results": {"notes": ["Every transition is moved up by 2.29 eV, which makes the least direct gap 3.57 eV, as in HSE06. The band gap in HSE06 is 3.50 eV, and without phonons nothing is absorbed between the two.", "The transition across r²SCAN+U's least direct gap, at a point near k = (0.2, 0.3, −0.3), is weak: its Kane energy 2|p|²/m is 0.01 eV, as a mean over polarisations. No transition at that point up to 3.0 eV higher has a mean Kane energy of 1 eV.", "Some polarisation reaches 1 per μm at 3.57 eV, and at 3.67 eV all of them do, a spread of 0.10 eV. The first polarisation lies at 45° from b and the last at 57° from b, 88° apart.", "Up to 11 eV, the mean ε₂, smoothed by 0.1 eV, has peaks of 2.1 at 4.5 eV, 0.92 at 7.5 eV and 1.5 at 9.4 eV.", "The mean indices, the absorption, its onsets and the efficiency are from n and k averaged over the three principal polarisations, whose permittivities are the eigenvalues of the complex tensor. The electronic permittivity is the mean of those eigenvalues in the static limit, and so needn't be the mean index squared.", "The shift exceeds the gap that it corrects, so the strength of the absorption near the edge is uncertain. Where that absorption is strong, the index is uncertain too, even at long wavelengths. In a magnet one shift for all transitions is crude, and those within an ion's own shell, which colour many such crystals, are missing.", "The remaining notes are on the crystal's structure and ground state.", "The crystal's relaxation began in space group Imma with 18 atoms in the primitive cell, and didn't keep that symmetry.", "The magnetic order is undecided, since an order that lay near or below parallel spins in rougher runs has no final run on this structure.", "The crystal has moments on Cu, which has no U, and in our tests on such compounds the gap in r²SCAN+U was typically a third of HSE06's."]}, "run_times": {"this_property": ["HSE06 single point with band energies, 2 runs (18 atoms, 3×3×3 k-mesh, bands at 9 k-points, spin-polarised): 12 to 21 min each on 32 vCPUs (Intel Xeon).", "PBEsol+U single point (18 atoms, 12 k-points, spin-polarised): 30 s on 4 vCPUs (Intel Xeon).", "PBEsol+U single point (18 atoms, 12 k-points, spin-polarised): 70 s on 16 vCPUs (Intel Xeon).", "PBEsol+U search for the lowest filling of the orbitals (18 atoms, 12 k-points, spin-polarised, light settings): 48 s on 4 vCPUs (Intel Xeon).", "r²SCAN+U single point with independent-particle optics, 2 runs (18 atoms, 150 k-points, spin-polarised): 2.2 min (1 k-point for the optics, 35 empty bands) and 62 min (69 empty bands, k·p interpolation between the k-points) on 16 vCPUs (Intel Xeon).", "Together these used 35 vCPU-hours."]}}